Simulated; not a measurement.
{"formula": "Cu6RhF12", "space_group": "R-3", "property": "magnetic moments under pressure", "method": {"name": "r²SCAN, from cells of slightly less and more volume with the shape and atoms relaxed, at 0 K", "program": "dft", "known_error": "In our tests of r²SCAN on three strongly magnetic metals, the net moment's fall with pressure was within 12% of the measured one in two of them, but three times too small in YFe₂, and in 29 crystals whose d ln m/d ln V was 1 or more, another meta-GGA found no magnetic order in half, and typically differed by a factor of two in the rest."}, "notes": ["The remaining notes are on the crystal's structure and ground state.", "Without a U, r²SCAN can turn an insulating oxide or halide with moments into a metal.", "r²SCAN can give a metal moments that are too large, or that the real one lacks, and can choose the wrong order."], "values": {"log_moment_slope_with_log_volume": -0.07, "hydrostatic_bulk_modulus_GPa": 72.3}, "structure": {"cell": {"a": 9.145, "c": 9.24}, "sites": [["Cu", "18f", 0.0269, 0.2512, 0.6561], ["Rh", "3a", 0, 0, 0], ["F", "18f", 0.006, 0.8203, 0.1189], ["F", "18f", 0.0092, 0.2042, 0.3737]], "relaxed_in": "r²SCAN", "starting_structure": "a calculated one from the Alexandria database"}, "ground_state": {"method": "r²SCAN", "program": "dft", "energy_above_hull_meV_per_atom": 117, "magnetic_order": "ferromagnetic"}, "notes_on_the_results": {"notes": ["With 2% less and more volume (steps of 0.02 in ln V), and the shape and atoms relaxed, in the same magnetic order, the pressure changes by +1.57 and −1.32 GPa, which is a bulk modulus of 72.3 GPa. Each 1% of volume changes a by 0.11% and c by 0.79%.", "The integral of the spin density's size, which is 0.17 μB per atom, changes by +0.17% when squeezed and by −0.11% when stretched, so d ln m/d ln V is −0.07. The net moment doesn't change."]}, "run_times": {"this_property": ["r²SCAN relaxation in a fixed cell, 5 runs (19 atoms, 432 k-points, spin-polarised): from 33 s (2 steps) to 74 s (5 steps) on 16 vCPUs (AMD EPYC), summing to 4.3 min."]}}